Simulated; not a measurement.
{"material": "amorphous Si₇₇Sr₁₄Mg₉ oxide", "nominal_atomic_percent": {"Mg": 3.25, "O": 63.9, "Si": 27.8, "Sr": 5.05}, "how_its_cells_were_made": "The learned potential PET-MAD-S 1.6 cooled 6 melts of about 100 atoms (starting temperature 4100 to 4400 K) at 89 to 97 K/ps, with its pressure corrected to DFT's, to 45% of their starting temperature, and then to 300 K in a few ps. VASP, in r²SCAN+rVV10 without spin, then relaxed each glass's atoms and volume at 0 K. Springs kept the hot anions from pairing. So fast a quench leaves more disorder than a real glass has, and the composition may really crystallise or unmix.", "cell": "Number 1 of 6. One cell's values scatter about the glass's.", "atoms_in_the_cell": {"Mg": 3, "O": 64, "Si": 28, "Sr": 5}, "structure": {"method": "A learned potential's quench, last relaxed in r²SCAN+rVV10 by our DFT code.", "cubic_cell_side_angstrom": 11.313, "positions_angstrom": {"Mg": [[3.42, 1.23, 3.48], [8.5, 6.19, 4.7], [8.09, 4.41, 2.1]], "O": [[5.68, 2.01, 6.51], [7.83, 10.61, 5.11], [0.42, 0.59, 7.72], [9.44, 0.97, 0.87], [9.06, 1.55, 5.71], [3.03, 7.93, 2.39], [8.19, 3.88, 6.78], [4.73, 0.76, 2.22], [0.86, 9.35, 1.96], [4.07, 5.91, 9.03], [6.63, 10.4, 1.05], [6.17, 11.09, 8.03], [9.55, 5.97, 2.12], [7.34, 1.14, 2.48], [1.7, 2.1, 3.02], [4.08, 4.05, 7.17], [8.47, 6.46, 6.6], [3.88, 8.87, 5.25], [4.84, 6.32, 3.39], [4.66, 3.59, 11.1], [9.81, 9.78, 9.51], [6.36, 5.36, 7.95], [2.7, 10.11, 0.23], [9.44, 7.0, 10.95], [10.49, 10.56, 5.58], [0.63, 9.21, 8.08], [0.35, 4.36, 2.65], [6.45, 9.22, 3.37], [6.79, 8.88, 9.41], [7.44, 5.69, 0.76], [5.48, 2.13, 9.08], [1.44, 2.71, 8.87], [0.63, 8.71, 10.69], [10.45, 5.9, 4.54], [10.5, 1.52, 9.9], [5.19, 4.07, 4.93], [0.36, 2.54, 0.75], [10.61, 7.28, 8.75], [2.1, 10.42, 6.42], [8.67, 5.42, 9.02], [4.09, 5.91, 0.9], [7.19, 5.15, 3.65], [2.42, 10.92, 9.03], [6.39, 8.51, 5.87], [4.76, 10.3, 10.01], [2.55, 10.92, 4.0], [1.44, 8.59, 4.46], [3.35, 2.17, 5.27], [5.43, 8.01, 1.3], [4.58, 6.61, 6.47], [5.12, 3.96, 2.35], [0.41, 11.25, 0.24], [10.34, 2.72, 7.64], [8.6, 8.14, 4.46], [3.62, 1.21, 10.75], [9.19, 3.0, 2.54], [2.55, 3.88, 1.25], [0.67, 6.87, 2.59], [7.87, 1.64, 8.07], [8.05, 8.21, 1.43], [4.64, 8.91, 7.77], [11.12, 5.06, 10.14], [9.67, 0.51, 3.48], [6.23, 1.42, 0.13]], "Si": [[4.1, 4.29, 1.14], [2.55, 9.73, 5.01], [10.98, 8.77, 9.36], [1.21, 3.18, 1.98], [10.93, 5.74, 3.05], [0.1, 1.96, 8.6], [7.96, 5.32, 7.55], [1.5, 8.19, 2.87], [3.35, 10.97, 10.35], [9.26, 0.06, 5.01], [5.62, 9.72, 8.76], [4.99, 2.06, 10.6], [6.25, 1.39, 7.86], [4.33, 7.08, 2.05], [7.37, 9.1, 4.71], [4.73, 5.48, 7.65], [8.63, 6.75, 0.99], [5.61, 4.9, 3.65], [1.12, 9.83, 0.45], [8.93, 1.46, 2.38], [1.39, 10.61, 7.85], [6.66, 8.97, 1.81], [10.87, 1.29, 0.14], [8.87, 2.45, 7.04], [4.49, 3.02, 5.96], [10.02, 6.07, 9.72], [6.13, 0.6, 1.58], [4.88, 8.2, 6.32]], "Sr": [[0.88, 1.19, 5.15], [2.08, 4.66, 9.86], [6.1, 6.66, 10.23], [8.1, 11.02, 10.17], [10.49, 8.1, 6.08]]}}, "density": {"method": "The volume that VASP's r²SCAN+rVV10 gave after the learned potential's quench.", "known_error": "It was 4% from the measured density (root mean square) in 45 oxide glasses and dense films.", "g_per_cm3": 2.66}, "thermal_conductivity": {"method": "Calculated by the harmonic theory of Allen and Feldman, in r²SCAN+rVV10 without spin, by our plane-wave PAW DFT code. That relaxed the cell's atoms again at its volume, to 0.003 eV/Å, and found its force constants by perturbation theory, at 500 eV and Γ. They were interpolated to 4×4×4 wavevectors, with the long-ranged forces of the Born charges. A mode's diffusivity sums its couplings to the others by the heat flux, and we gave that sum's delta function a Gaussian's standard deviation of 1.4 meV, which is four spacings of the lower half of the modes. The modes have Bose–Einstein statistics, and the structure is frozen at every temperature. Anharmonicity, the long free paths of sound waves, any electrons' heat and a film's interfaces are left out.", "known_error": "It usually reads low, and it failed its check on films. For about 55 bulk oxide glasses at room temperature, it gave a median 0.8 of the measured value, and 0.65 to 1.1 for eight in ten. About a quarter of those were measured as diffusivities, which we multiplied by our own heat capacities. For 19 oxide and nitride films the median was 0.8 too, but that range was 0.5 to 1.6, and it predicted the changes between one laboratory's films no better than assuming none. In–Zn and In–Ga–Zn oxides read 0.45 to 0.75, and no oxide of Hf or Zr could be checked. Other temperatures are nearly unchecked, and the cold values can be much lower still, as Si₃N₄'s was at 100 K.", "at_300_k_w_per_m_k": 0.851, "along_x_y_and_z_at_300_k_w_per_m_k": [0.807, 0.909, 0.839], "by_temperature_w_per_m_k": {"100 K": 0.439, "150 K": 0.598, "200 K": 0.71, "250 K": 0.79, "300 K": 0.851, "400 K": 0.936, "500 K": 0.99, "600 K": 1.03}}, "dielectric_response": {"method": "Perturbation theory in r²SCAN+rVV10 by our DFT code, on a shifted 2×2×2 mesh, with the ions' part from the harmonic modes at Γ. One soft mode can dominate that part in a cell.", "known_error": "These weren't themselves checked against measurements. In 356 oxide cells both constants were a median 2% above those of a method in VASP, whose static constant erred by about 25% against measured oxides. That one was 1.6 to 1.8 times too high for five of nine films with much La or Zr, and only 0.4 to 0.6 of the four highest measured constants, those of Nb₂O₅, SrTa₂O₆, LaLuO₃ and a bismuth borate.", "electronic_dielectric_constant": 2.34, "static_dielectric_constant": 5.45, "mean_born_charges_e": {"Mg": 1.93, "O": -1.68, "Si": 3.2, "Sr": 2.42}}, "run_times": ["r²SCAN+rVV10 relaxation, perturbation theory with a field and Allen–Feldman sums in our DFT code (100 atoms): 495 s on 16 vCPUs (AMD EPYC)."]}